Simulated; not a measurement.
{"formula": "RhPd12Ag3", "space_group": "P4/mmm", "property": "orbital make-up of the electronic states", "method": {"name": "r²SCAN, with Löwdin's projections of the states", "program": "our DFT code", "known_error": "In our tests on 61 crystals, our DFT code and VASP agreed within 0.05 eV on a centre and 1 point on a share nine times in ten, but another choice of orbitals often changes a share by 10 to 60% of itself, and typically moves a centre by 0.1 eV, or by 0.3 for an early metal's d and 0.7 for a metal's p."}, "notes": ["Our DFT code projects the states on free atoms' orbitals, made orthogonal by Löwdin's method, and our own script averages over energy, so counts and shares are approximate.", "A shell's centre is the mean energy of the middle 80% of its filled states, over all its element's atoms, and its marks are the means around their 10% and 90% points. Its count includes its share of the bonds, so a formally empty shell has one too.", "Energies are from the Fermi level, and states are counted down to −12 eV. A shell may have gaps between its marks, so its centre is a mean and needn't be a level. Weight in a distant band can pull a mark far out, and the centre too.", "Densities of states are of both spins, and are converged to about 5%, except beside narrow peaks and in dips. Those at the Fermi level are averaged over about 0.1 eV, so beside a steep edge they take in its tail.", "The rest of the states lies in shells that aren't named, such as most elements' outer s, or in no orbital, as between the atoms. Most metals' empty p shells aren't projected on, so their neighbours' counts and shares take in part of that weight.", "The remaining notes are on the crystal's structure and ground state.", "r²SCAN can give a metal moments that are too large, or that the real one lacks, and can choose the wrong order."], "caution": "The crystal's structure or ground state is in some doubt; see the notes after the results.", "values": {"filled_shells": {"Rh 4d": {"electrons_per_atom": 8.1, "centre_eV": -2.5, "lower_mark_eV": -4.8, "upper_mark_eV": -0.4}, "Pd 4d": {"electrons_per_atom": 9.3, "centre_eV": -2.42, "lower_mark_eV": -4.7, "upper_mark_eV": -0.6}, "Ag 4d": {"electrons_per_atom": 9.8, "centre_eV": -4.24, "lower_mark_eV": -5.3, "upper_mark_eV": -1.8}}, "states_at_the_fermi_level_per_eV_per_atom": 0.98, "mean_states_per_eV_per_atom_in_ranges_from_the_fermi_level": {"−1.5 to 0 eV": 1.72, "−0.3 to 0 eV": 1.09, "0 to 0.3 eV": 0.81, "0 to 1.5 eV": 0.43}, "shares_at_the_fermi_level_percent": {"Pd 4d": 80, "Rh 4d": 10, "Ag 4d": 2, "the rest": 9}, "states_at_the_fermi_level_per_eV_per_atom_of_its_element": {"Rh 4d": 1.59, "Pd 4d": 1.04, "Ag 4d": 0.086}}, "structure": {"cell": {"a": 3.937, "c": 15.781}, "sites": [["Rh", "1a", 0, 0, 0], ["Pd", "1c", 0.5, 0.5, 0], ["Pd", "1d", 0.5, 0.5, 0.5], ["Pd", "2h", 0.5, 0.5, 0.2475], ["Pd", "4i", 0, 0.5, 0.1207], ["Pd", "4i", 0, 0.5, 0.3739], ["Ag", "1b", 0, 0, 0.5], ["Ag", "2g", 0, 0, 0.248]], "relaxed_in": "r²SCAN", "starting_structure": "a calculated one from the Alexandria database"}, "ground_state": {"method": "r²SCAN", "program": "our DFT code", "energy_above_hull_meV_per_atom": 27, "magnetic_order": "ferromagnetic"}, "notes_on_the_results": {"notes": ["Within 1.5 eV of the Fermi level the density of states, per eV and atom and averaged over about 0.1 eV, is highest (2.30) at −0.80 eV. Within 1.5 eV of the Fermi level it is lowest (0.20) at +1.05 eV.", "The remaining notes are on the crystal's structure and ground state.", "The ground state leaves out spin–orbit coupling, which is strong on Rh, and can change or remove the moments, and with them the order and any gap."]}, "run_times": {"this_property": ["Our DFT code, r²SCAN single point with density of states (16 atoms, 243 k-points, 1,445-point k-mesh for the density of states, spin-polarised): 2.1 min on 16 vCPUs (Intel Xeon)."]}}